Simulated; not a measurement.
{"material": "amorphous Ta₆₁Al₃₉ oxide", "family": "amorphous high-κ oxides", "design": {"base": "Ta", "second": "Al", "second_percent": 39, "third": null, "third_percent": 0, "fourth": null, "fourth_percent": 0, "nitrogen": 0}, "nominal_atomic_percent": {"Al": 12.54, "O": 67.85, "Ta": 19.61}, "method": "One cell of this glass, which learned potentials quenched from the melt and DFT then relaxed. One cell's values scatter about the glass's. Springs kept the hot anions from pairing. So fast a quench leaves more disorder than a real glass has, and the composition may really crystallise or unmix. VASP then calculated the cells in r²SCAN+rVV10 at one k-point, without spin. A cell counts as relaxed if no force is over 0.15 eV/Å. A learned potential proposes how the ions follow a strain or a field, and directions in which it slides are pinned. That can leave one cell's modulus a fifth too high. The moduli are Voigt's averages, an upper bound. Neighbours are counted within 1.32 times the cation's usual distance to its three nearest anions, and their means are over the cations. The mean bond length averages each kind of bond's median. The formation energy is from the elements' crystals and molecules, whose runs had their own cutoff and k-meshes, with no correction. The electrons' responses are plain r²SCAN's. The spectrum is of independent electrons on a finer mesh, with the empty bands raised by HSE06's shift. Tauc's line is fitted where α is 30,000 to 200,000 per cm, and no gap is given where it ends well below the cells' lowest transitions. The index is at 633 nm, from ε∞ in a finite field, with that spectrum's dispersion.", "check_against_measurements": {"summary": "Against measurements on dense films and bulk glasses of oxides and oxynitrides, this method's mean error, and its root-mean-square error in a change, were: density 1% low and 5% (45 cases); Young's modulus 18% low and 21% (29 cases); index 1% high and 3% (34 cases); dielectric constant κ 3% low and 37% (76 cases); Tauc gap 13% low and 23% (31 cases, and 1 with no value). Over amorphous materials of all sorts, they were 1% high and 2% for 50 bond lengths, and 1% high and 13% for 53 coordination numbers. No formation energy or thermal conductivity was compared.", "properties": {"density": {"bar": "met", "least_change_taken_as_resolved": "12%"}, "Young's modulus": {"bar": "missed, with an error in a change of 21% (23% among films), against a bar of 11% and 64% for predicting no change", "least_change_taken_as_resolved": "26%"}, "refractive index": {"bar": "missed, with an error in a change of 4.1% among films, against a bar of 3.5% and 19% for predicting no change", "least_change_taken_as_resolved": "7%"}, "dielectric constant κ": {"bar": "missed, with an error in a change of 37% (45% among films), against a bar of 15% and 90% for predicting no change", "least_change_taken_as_resolved": "57%"}, "Tauc gap": {"bar": "missed, with an error in a change of 23%, against a bar of 9% and 39% for predicting no change", "least_change_taken_as_resolved": "26%"}, "mean bond length": {"bar": "missed, with an error in a change of 2.7% among films, against a bar of 2% and 22% for predicting no change", "least_change_taken_as_resolved": "4%"}, "mean coordination number": {"bar": "missed, with an error in a change of 13% (15% among films), against a bar of 10% and 69% for predicting no change", "least_change_taken_as_resolved": "17%"}}}, "atoms_in_the_cell": {"Al": 12, "O": 68, "Ta": 20}, "density_g_per_cm3": 6.319, "youngs_modulus_gpa": 101.201, "mean_coordination": 5.031, "mean_bond_length_angstrom": 1.905, "formation_energy_ev_per_atom": -3.087, "static_dielectric_constant": 14.781, "refractive_index": 1.957, "tauc_gap_ev": 4.992, "bulk_modulus_gpa": 90.98, "shear_modulus_gpa": 38.491, "electronic_dielectric_constant": 3.698, "hse06_gap_between_levels_at_gamma_ev": 4.684, "failures": [], "structure_from_the_learned_potential": {"cubic_cell_side_angstrom": 10.996, "positions_angstrom": {"Al": [[8.322, 2.367, 0.526], [0.919, 7.326, 3.99], [5.373, 4.351, 5.614], [8.97, 8.794, 4.566], [5.015, 5.813, 3.221], [7.456, 5.258, 0.601], [5.498, 1.496, 8.799], [1.164, 5.607, 6.195], [10.669, 0.367, 4.271], [7.331, 9.733, 6.979], [3.038, 2.083, 5.545], [8.192, 10.821, 2.461]], "O": [[10.421, 7.999, 4.293], [4.862, 0.363, 7.624], [6.851, 2.531, 8.303], [4.284, 2.685, 9.068], [8.597, 8.675, 6.337], [1.919, 2.814, 4.356], [1.704, 5.004, 0.26], [3.498, 6.035, 2.353], [7.011, 5.043, 9.907], [4.251, 9.589, 9.694], [8.492, 1.793, 6.113], [4.416, 3.96, 1.136], [4.088, 3.306, 6.284], [4.054, 5.326, 9.646], [0.838, 0.372, 9.48], [8.988, 3.758, 8.075], [8.342, 9.196, 1.703], [10.452, 9.948, 0.288], [8.23, 6.406, 7.714], [2.835, 5.564, 6.741], [7.995, 9.12, 10.169], [2.659, 9.828, 0.991], [10.452, 6.626, 0.861], [1.221, 0.021, 3.488], [7.983, 6.964, 0.72], [3.534, 7.378, 0.247], [6.652, 2.745, 0.852], [4.278, 1.019, 4.78], [2.173, 7.613, 5.231], [2.059, 1.373, 6.791], [0.274, 3.945, 2.125], [6.452, 10.745, 2.935], [10.71, 9.436, 7.909], [10.904, 10.926, 5.901], [0.156, 6.787, 6.971], [5.515, 4.97, 7.43], [7.074, 2.428, 3.412], [1.218, 1.174, 1.128], [1.716, 7.877, 2.551], [3.75, 9.852, 3.173], [6.401, 5.775, 2.015], [10.192, 2.077, 4.104], [7.592, 7.974, 3.816], [9.179, 10.47, 3.885], [4.512, 9.061, 5.717], [5.092, 7.718, 2.982], [2.312, 9.85, 7.495], [9.455, 4.414, 4.283], [8.132, 10.894, 7.982], [3.986, 7.637, 7.786], [8.929, 1.54, 10.049], [6.164, 0.492, 10.123], [4.997, 6.066, 5.036], [0.94, 5.555, 4.412], [10.983, 2.874, 10.459], [6.678, 10.448, 5.563], [8.854, 4.126, 0.734], [1.915, 3.818, 8.586], [7.128, 4.082, 5.752], [9.023, 1.09, 1.521], [10.554, 1.775, 7.918], [4.073, 1.436, 2.123], [9.917, 7.591, 9.532], [6.201, 9.074, 8.165], [10.64, 5.141, 9.495], [0.314, 4.096, 6.54], [5.796, 8.878, 0.814], [5.081, 4.033, 3.727]], "Ta": [[2.523, 0.232, 2.189], [10.769, 4.833, 0.378], [3.396, 8.228, 1.944], [6.887, 7.851, 2.109], [5.236, 10.491, 4.389], [5.385, 2.774, 2.241], [8.556, 1.668, 8.048], [9.468, 8.334, 0.186], [9.853, 7.84, 7.666], [10.826, 0.881, 10.891], [0.311, 3.725, 3.93], [6.185, 9.65, 10.087], [0.045, 3.626, 8.384], [3.787, 7.23, 6.016], [4.125, 9.633, 7.85], [7.365, 4.851, 8.098], [0.855, 0.091, 7.464], [3.433, 5.471, 0.44], [3.728, 4.188, 8.174], [8.305, 2.996, 4.699]]}}, "structure_relaxed_by_dft": {"cubic_cell_side_angstrom": 10.975, "positions_angstrom": {"Al": [[8.296, 2.357, 0.544], [0.917, 7.319, 4.022], [5.381, 4.348, 5.596], [8.932, 8.755, 4.581], [4.979, 5.801, 3.206], [7.427, 5.228, 0.576], [5.473, 1.511, 8.787], [1.169, 5.521, 6.208], [10.63, 0.359, 4.268], [7.304, 9.724, 6.981], [3.054, 2.081, 5.539], [8.176, 10.77, 2.452]], "O": [[10.405, 7.959, 4.443], [4.854, 0.375, 7.611], [6.836, 2.544, 8.295], [4.25, 2.688, 9.062], [8.564, 8.673, 6.342], [1.932, 2.803, 4.35], [1.694, 5.034, 0.228], [3.44, 6.032, 2.367], [7.027, 5.036, 9.849], [4.224, 9.601, 9.691], [8.465, 1.754, 6.107], [4.389, 3.964, 1.144], [4.115, 3.289, 6.279], [4.088, 5.341, 9.624], [0.9, 0.36, 9.467], [8.992, 3.733, 8.03], [8.347, 9.15, 1.703], [10.44, 9.929, 0.267], [8.255, 6.368, 7.628], [2.859, 5.54, 6.676], [7.977, 9.139, 10.168], [2.62, 9.799, 1.0], [10.413, 6.614, 0.85], [1.185, 10.975, 3.485], [7.947, 6.937, 0.696], [3.556, 7.389, 0.268], [6.633, 2.782, 0.84], [4.266, 1.018, 4.75], [2.246, 7.652, 5.149], [2.08, 1.389, 6.796], [0.271, 3.96, 2.136], [6.443, 10.711, 2.918], [10.727, 9.4, 7.87], [10.861, 10.949, 5.906], [0.243, 6.728, 7.016], [5.5, 5.009, 7.394], [7.058, 2.444, 3.405], [1.182, 1.181, 1.138], [1.623, 7.855, 2.531], [3.715, 9.83, 3.183], [6.351, 5.763, 1.982], [10.161, 2.07, 4.097], [7.562, 7.95, 3.816], [9.162, 10.412, 3.874], [4.552, 9.04, 5.718], [5.066, 7.703, 2.984], [2.319, 9.826, 7.414], [9.436, 4.418, 4.294], [8.097, 10.863, 8.01], [3.951, 7.624, 7.774], [8.939, 1.55, 10.051], [6.144, 0.529, 10.122], [5.037, 6.054, 5.01], [0.95, 5.554, 4.428], [0.033, 2.889, 10.407], [6.675, 10.458, 5.559], [8.84, 4.111, 0.727], [1.908, 3.901, 8.542], [7.131, 4.056, 5.786], [8.981, 1.077, 1.538], [10.533, 1.752, 7.932], [4.057, 1.423, 2.075], [9.84, 7.578, 9.473], [6.177, 9.05, 8.158], [10.58, 5.147, 9.469], [0.312, 4.014, 6.49], [5.798, 8.885, 0.828], [5.065, 4.023, 3.723]], "Ta": [[2.494, 0.232, 2.19], [10.749, 4.814, 0.373], [3.339, 8.2, 1.982], [6.86, 7.826, 2.093], [5.229, 10.457, 4.385], [5.361, 2.767, 2.233], [8.54, 1.659, 8.031], [9.447, 8.301, 0.175], [9.871, 7.8, 7.607], [10.807, 0.858, 10.847], [0.317, 3.723, 3.951], [6.166, 9.66, 10.078], [0.041, 3.617, 8.393], [3.806, 7.2, 5.992], [4.119, 9.611, 7.841], [7.361, 4.831, 8.036], [0.869, 0.1, 7.455], [3.431, 5.484, 0.428], [3.74, 4.202, 8.154], [8.305, 2.974, 4.693]]}}, "run_times": ["melt and quench on the learned potential PET-MAD-S 1.6, 2 runs (100 atoms): 3,016 to 3,262 s each on 4 vCPUs (Intel Xeon).", "r²SCAN+rVV10 relaxation in VASP, 6 runs (99 to 100 atoms): 452 to 1,329 s each on 16 vCPUs (AMD EPYC, Intel Xeon).", "r²SCAN response to a field in VASP, 4 runs (99 to 100 atoms): 1,564 to 2,520 s each on 16 vCPUs (AMD EPYC).", "r²SCAN+rVV10 force constants in VASP, 4 runs (99 to 100 atoms): 683 to 881 s each on 16 vCPUs (AMD EPYC).", "r²SCAN+rVV10 elastic constants in VASP, 6 runs (99 to 100 atoms): 867 to 1,832 s each on 16 vCPUs (AMD EPYC, Intel Xeon).", "HSE06 levels in VASP, 4 runs (99 to 100 atoms): 171 to 241 s each on 16 vCPUs (AMD EPYC).", "r²SCAN optical spectrum in VASP, 4 runs (99 to 100 atoms): 556 to 1,063 s each on 16 vCPUs (AMD EPYC, Intel Xeon).", "melt and quench on the learned potential PET-MAD-S 1.6 (with VASP's single points, to correct its pressure), 4 runs (99 to 100 atoms): 3,087 to 6,760 s each on 4 vCPUs (AMD EPYC, Intel Xeon).", "r²SCAN response to a field in VASP (again, by damped steps, as the Born charges had missed their sum rule), 2 runs (99 to 100 atoms): 4,012 to 4,530 s each on 16 vCPUs (AMD EPYC)."]}